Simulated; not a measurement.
{"formula": "Sr5Mo2N7", "space_group": "P-1", "property": "point defect", "of": {"defect": "S on N's site", "site": ["N", "2i", 0.4672, 0.3465, 0.4223]}, "method": {"name": "r²SCAN supercell at one k-point, searched from several starting structures in PBEsol, relaxed in VASP, given its energies by single points in our DFT code, corrected for its size, and set against HSE06's band edges", "program": "VASP 6.6.1 for the supercells' structures, with our DFT code for their energies, our DFT code for the band edges and the permittivity, and pydefect 0.10.1 for the correction", "known_error": "Twenty donors' levels were 0.15 eV from measured ones on average, but the seven deeper than 0.1 eV were 0.4 off and the worst 1.4; formation energies were 0.5 eV off for Schottky and Frenkel pairs, nearly all in halides, and a like calculation of neutral oxygen vacancies was 0.8 eV off. All those tests but the oxygen vacancies' had VASP's energies for the supercells, and not our DFT code's. The cells weren't relaxed again in our DFT code, which would usually change the energies only slightly. A capture's relaxation and emission peak are more sensitive to that."}, "notes": ["Charges from +1 to −1 were calculated, in a supercell of 56 atoms whose images lie 9.9 Å apart. There, at one mean-value k-point, away from Γ, VASP relaxed eleven defect structures with PBEsol, and then, with r²SCAN, the best at each charge that the defect held. A relaxation stops, often at its first step in the second functional, once it is predicted to gain under 4 meV more in the first or 8 meV in the second, and that gain is counted. One that runs out of steps may have up to 50 meV left. The size correction (after Kumagai and Oba) uses a static permittivity of 12.0 to 18.0 by axis. Of three sites it is on the one that is lowest at a charge of +1, by 0.48 and 0.60 eV in PBEsol. Its other charges were started only there, and on another site its levels may differ. Of the seven sites that N has, only three were calculated.", "Only the nearest neighbours are listed, so longer bonds may be left out.", "The remaining notes are on the crystal's structure and ground state.", "The gap in r²SCAN is typically 20 to 30% too narrow, by our tests."], "caution": "Some of these results are doubtful; see the notes after them.", "structure": {"cell": {"a": 6.453, "b": 9.26, "c": 9.316, "alpha": 64.71, "beta": 83.38, "gamma": 89.38}, "sites": [["Sr", "2i", 0.0959, 0.2087, 0.4241], ["Sr", "2i", 0.2057, 0.4158, 0.6483], ["Sr", "2i", 0.237, 0.0115, 0.0595], ["Sr", "2i", 0.3473, 0.5904, 0.1746], ["Sr", "2i", 0.3972, 0.845, 0.7383], ["Mo", "2i", 0.0783, 0.3563, 0.0252], ["Mo", "2i", 0.3802, 0.785, 0.4134], ["N", "2i", 0.0318, 0.5518, 0.8234], ["N", "2i", 0.0892, 0.8082, 0.9645], ["N", "2i", 0.15, 0.6729, 0.3989], ["N", "2i", 0.2694, 0.9491, 0.4584], ["N", "2i", 0.3476, 0.2991, 0.0514], ["N", "2i", 0.451, 0.1359, 0.783], ["N", "2i", 0.4672, 0.3465, 0.4223]], "relaxed_in": "r²SCAN", "starting_structure": "a measured one from the Crystallography Open Database"}, "values": {"host_band_gap_eV": 2.09, "stable_charges": [1, 0], "further_charges_may_be_stable": true, "transition_levels": [{"charges": "+1/0", "above_valence_band_eV": 1.26, "below_conduction_band_eV": 0.82, "kind": "electron localised at the defect"}], "formation_energy_with_fermi_level_at_valence_band_top_eV": {"+1": 0.89, "0": 2.15}, "formation_energy_with_fermi_level_in_mid_gap_eV": 1.93, "growth_for_these_energies": {"favours_the_defect": "most", "chemical_potentials_from_elements_at_0_K_eV": {"S": -3.47, "N": -1.18}, "in_equilibrium_with": ["elemental Mo", "solid Sr₂Mo₆N₉ from our own calculations", "solid SrS from the Materials Project"]}, "unpaired_electrons": {"+1": 0, "0": 1}, "capture_of_a_carrier": {"charge_before": 0, "captures": "hole", "zero_phonon_line_eV": 1.26, "relaxation_energy_eV": 0.52, "mean_phonon_energy_meV": 69, "huang_rhys_factor": 7.6, "classical_barrier_to_nonradiative_capture_eV": 0.26, "emission_peak_if_radiative_eV": 0.74, "emission_width_at_300_K_eV": 0.48}}, "ground_state": {"method": "r²SCAN", "program": "our DFT code", "energy_above_hull_meV_per_atom": 0, "magnetic_order": "none"}, "notes_on_the_results": {"notes": ["Aligned by the mean electrostatic potential, HSE06's valence-band top lies 0.43 eV below r²SCAN's, and its conduction-band bottom 0.24 eV above r²SCAN's, whose gap is 1.42 eV with the supercell's settings. Unless it is said below, a deep level stays put while those edges move, so its depth changes by that edge's shift.", "The formation energies and levels are from single points in our DFT code with r²SCAN, at the same k-point, on the structures that VASP relaxed: the perfect cell's and the defect's at charges of +1, 0 and −1, and also as the trapped electron distorts it. The elements' energies are our DFT code's too, as the chemical potentials are. The structures, the spins, the orbitals that decide which states count and the relaxation that follows a capture are VASP's. So are r²SCAN's own gap and band edges above, and the energy by which the perfect crystal traps a carrier, which therefore compares only roughly with the energies here.", "At the level (+1/0) the electron is localised on a single Mo (one with 3 N and 1 S neighbours). Its energy is taken from the orbital that it fills, in the distorted cell with that orbital empty, since r²SCAN would spread it out, and moves with the conduction-band bottom from r²SCAN to HSE06. It isn't known whether the defect can turn negative, since no starting structure put a second electron into the first one's distortion.", "At a charge of +1, it has 1 Mo at 2.30 Å and 1 Sr at 2.76 Å, where N had 1 Mo at 1.88 Å and 1 Sr at 2.64 Å. At a charge of 0 the defect has the localised electron. 58% of its orbital is on one Mo, with 8% on one N nearby. The Mo's 3 bonds to N, of 1.82 Å, lengthen by 0.04 Å, and its bond to S, of 2.30 Å, lengthens by 0.04 Å.", "At a charge of 0 the defect can capture a hole from the valence-band top, which frees 1.26 eV. The atoms then move, by 1.9 amu^½ Å in mass-weighted distance, and give 0.52 eV to phonons, so the emission peaks at 0.74 eV. Of that relaxation, 0.20 eV is the correction for the cell's size, mostly for the ions' polarisation beyond it. The motion and its forces are only those within the cell. By the forces that set off that motion, the phonons' mean energy is 69 meV, and so the Huang–Rhys factor is 7.6. That makes the band 0.45 eV wide at half its height in the cold, and 0.48 eV at 300 K. The two states' parabolas cross 0.26 eV up, which is the classical barrier to capture without light. Any error in HSE06's gap passes into these energies. Stiff modes rule the phonons' mean energy, so the Huang–Rhys factor is a lower bound. The hole is taken from its band's edge, though by this method it first traps itself in this crystal, by 0.34 eV, which would lower the zero-phonon line by as much. In our tests in GaN, this method's emission peaks were 0.15 to 0.9 eV too low.", "At a charge of −1 the extra electrons spread widely from each of the search's usual starting structures that settled in PBEsol, whose conduction band lies too low. So three distorted starting structures were relaxed again at a k-point where that band lies 0.17 eV higher. The lowest structure that kept those electrons localised gave no such state back at the usual k-point, with its atoms held. A DX centre isn't ruled out.", "N₂ is taken as no richer than at 1000 K and 1 bar, and all else is at 0 K. The supercell's shape and volume were held, and the strain around this S reaches its images, so the formation energies may be too high or too low."]}, "run_times": {"this_property": ["Our DFT code, r²SCAN single point (28 atoms, 24 k-points): 8 s on 16 vCPUs (AMD EPYC).", "Our DFT code, HSE06 single point with band energies (28 atoms, 36 k-points, bands at 2 k-points): 4.9 min on 32 vCPUs (AMD EPYC).", "Our DFT code, r²SCAN single point with band energies (28 atoms, 48 k-points, bands at 4 k-points): 15 s on 16 vCPUs (AMD EPYC).", "Our DFT code, r²SCAN DFPT Γ-point phonons, permittivity and Born charges with their ground state (28 atoms, 48 k-points, further k-points of its own for the field's response): 3.7 min on 16 vCPUs (AMD EPYC).", "pydefect, finite-size charge corrections, 22 runs: 2 to 3 s each on 4 vCPUs (AMD EPYC), summing to 53 s.", "Our DFT code, r²SCAN single point, 5 runs (56 atoms, 1 k-point): from 16 s (charged cell) to 32 s (spin-polarised) on 4 vCPUs (Intel Xeon), summing to 2.0 min.", "Our DFT code, r²SCAN single point with band energies (28 atoms, 48 k-points, bands at 12 k-points): 57 s on 4 vCPUs (Intel Xeon).", "Its runs, timed or not, include those on the perfect crystal, and any on an element, but not those behind its hull of competing phases."]}}